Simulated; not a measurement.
{"formula": "Mg2Sn", "space_group": "Fm-3m", "property": "vacancy", "of": {"defect": "Sn vacancy", "charge": 0}, "method": {"name": "r²SCAN supercell, relaxed in a fixed cell", "program": "dft", "known_error": "In 25 pure metals the vacancy's energy was 0.3 eV from the measured one on average and up to 1.1 eV off, and five vacancies other than O's in compounds with a gap were 0.2 to 1.1 eV too low; no alloy or metallic compound was checked, and of magnetic compounds only two oxides, whose O vacancies were 0.3 and 0.9 eV too high."}, "notes": ["It is in a supercell of 60 atoms that repeats every 12.6 Å.", "In the compound the chemical potential of Sn is at most its element's, and wherever it is lower, the vacancy costs less by as much.", "This functional tends to spread electrons that may really be localised, with a distortion and a deep level, and no starting structure was made to localise a single one.", "Only the neutral defect was calculated, though in a crystal with a gap a charged one may cost less.", "The values leave out spin–orbit coupling.", "The remaining notes are on the crystal's structure and ground state.", "With spin–orbit coupling a gap in r²SCAN is usually too narrow, so it needn't be nearer the real one than the gap without."], "caution": "Some of these results are doubtful; see the notes after them.", "structure": {"cell": {"a": 6.76}, "sites": [["Mg", "8c", 0.25, 0.25, 0.25], ["Sn", "4a", 0, 0, 0]], "relaxed_in": "r²SCAN", "starting_structure": "a measured one from the Crystallography Open Database"}, "values": {"formation_energy_with_its_atom_put_in_its_element_eV": 3.11, "element_as": "grey Sn (space group Fd-3m)", "change_of_net_moment_muB": 0.0}, "ground_state": {"method": "r²SCAN", "program": "dft", "energy_above_hull_meV_per_atom": 0, "magnetic_order": "none"}, "notes_on_the_results": {"notes": ["Relaxing moves the nearest atoms: 8 Mg by 0.12 Å inwards.", "The crystal's gap in r²SCAN is 0.20 eV, and the vacancy leaves 2.0 electrons in the conduction band or near it. Electrons or holes crowd the band of so small a cell, and an estimate of that, 0.07 eV, has been taken off the energy. Even so, the vacancy's energy can lie 0.5 eV from a lone one's.", "A learned potential (PET-OMat) gave DFT its first guess, and found no other low minimum by pushing the atoms around this vacancy.", "The remaining notes are on the crystal's structure and ground state.", "In r²SCAN, a gap as narrow as this crystal's is often half the real one, or less."]}, "run_times": {"this_property": ["The learned potential PET-OMat, relaxations of a supercell with a vacancy (59 atoms, 1 defect position): 36 s on 16 vCPUs (AMD EPYC).", "r²SCAN relaxation in a fixed cell, 2 runs (2×2×2 k-mesh): 13 s (60 atoms, 4 steps) and 22 s (59 atoms, 7 steps) on 16 vCPUs (AMD EPYC).", "r²SCAN single point, 4 runs (59 atoms): from 11 s (2×2×2 k-mesh) to 32 s (2×2×2 k-mesh, spin-polarised) on 16 vCPUs (AMD EPYC), summing to 89 s.", "r²SCAN single point, 2 runs (3 atoms): 5 s (160 k-points) and 7 s (540 k-points) on 4 vCPUs (AMD EPYC).", "Together these used 43 vCPU-minutes.", "Its runs, timed or not, include those on the perfect crystal, but not any shared ones behind its element's energy."]}}